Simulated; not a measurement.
{"formula": "La5CuAg4", "space_group": "P4/mmm", "property": "orbital make-up of the electronic states", "method": {"name": "r²SCAN, with Löwdin's projections of the states", "program": "our DFT code", "known_error": "In our tests on 61 crystals, our DFT code and VASP agreed within 0.05 eV on a centre and 1 point on a share nine times in ten, but another choice of orbitals often changes a share by 10 to 60% of itself, and typically moves a centre by 0.1 eV, or by 0.3 for an early metal's d and 0.7 for a metal's p."}, "notes": ["Our DFT code projects the states on free atoms' orbitals, made orthogonal by Löwdin's method, and our own script averages over energy, so counts and shares are approximate.", "A shell's centre is the mean energy of the middle 80% of its filled states, over all its element's atoms, and its marks are the means around their 10% and 90% points. Its count includes its share of the bonds, so a formally empty shell has one too.", "Energies are from the Fermi level, and states are counted down to −12 eV, or −17 for La 5d. A shell may have gaps between its marks, so its centre is a mean and needn't be a level. Weight in a distant band can pull a mark far out, and the centre too.", "Densities of states are of both spins, and are converged to about 5%, except beside narrow peaks and in dips. Those at the Fermi level are averaged over about 0.1 eV, so beside a steep edge they take in its tail.", "The rest of the states lies in shells that aren't named, such as most elements' outer s, or in no orbital, as between the atoms. Most metals' empty p shells aren't projected on, so their neighbours' counts and shares take in part of that weight.", "The d shell of La is wide enough to take in part of the neighbours' states, so its weight in the filled states and at the Fermi level can be too high.", "The f shell of La is empty in the free atom, so its count is mixed in from other states, and its weight in the filled states and at the Fermi level depends much on the projection."], "structure": {"cell": {"a": 3.781, "c": 18.917}, "sites": [["La", "1a", 0, 0, 0], ["La", "2g", 0, 0, 0.2037], ["La", "2g", 0, 0, 0.4092], ["Cu", "1d", 0.5, 0.5, 0.5], ["Ag", "2h", 0.5, 0.5, 0.1016], ["Ag", "2h", 0.5, 0.5, 0.3052]], "relaxed_in": "r²SCAN", "starting_structure": "a calculated one from the Alexandria database"}, "values": {"filled_shells": {"La 5d": {"electrons_per_atom": 2.3, "centre_eV": -1.72, "lower_mark_eV": -4.6, "upper_mark_eV": -0.2}, "La 4f": {"electrons_per_atom": 0.2, "centre_eV": -1.43, "lower_mark_eV": -4.9, "upper_mark_eV": -0.1}, "Cu 3d": {"electrons_per_atom": 9.7, "centre_eV": -2.99, "lower_mark_eV": -3.3, "upper_mark_eV": -2.6}, "Ag 4d": {"electrons_per_atom": 9.7, "centre_eV": -5.06, "lower_mark_eV": -5.3, "upper_mark_eV": -4.7}}, "states_at_the_fermi_level_per_eV_per_atom": 0.78, "mean_states_per_eV_per_atom_in_ranges_from_the_fermi_level": {"−1.5 to 0 eV": 0.63, "−0.3 to 0 eV": 0.83, "0 to 0.3 eV": 1.12, "0 to 1.5 eV": 1.31}, "shares_at_the_fermi_level_percent": {"La 5d": 68, "La 4f": 8, "Ag 4d": 3, "Cu 3d": 2, "the rest": 20}, "states_at_the_fermi_level_per_eV_per_atom_of_its_element": {"La 5d": 1.05, "La 4f": 0.12, "Cu 3d": 0.12, "Ag 4d": 0.066}}, "ground_state": {"method": "r²SCAN", "program": "our DFT code", "energy_above_hull_meV_per_atom": 19, "magnetic_order": "none"}, "notes_on_the_results": {"notes": ["Within 1.5 eV of the Fermi level the density of states, per eV and atom and averaged over about 0.1 eV, is highest (2.83) at the upper end of that range. Within 1.5 eV of the Fermi level it is lowest (0.20) at the lower end of that range."]}, "run_times": {"this_property": ["Our DFT code, r²SCAN single point with density of states (10 atoms, 243 k-points, 1,156-point k-mesh for the density of states): 24 s on 16 vCPUs (AMD EPYC)."]}}